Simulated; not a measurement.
{"material": "amorphous Al₀.₈Si₀.₂O₁.₆ on GaN", "family": "amorphous insulators on GaN and silicon carbide", "design": {"channel": "GaN", "host": "Al", "guest": "Si", "share": 0.2, "nitrogen": 0}, "what": "one cell of amorphous Al₀.₈Si₀.₂O₁.₆", "formula": "Al36O72Si9", "method": "Quenched from the melt with the learned potential PET-MAD, which also gave the vibrations, and relaxed with its cell in r²SCAN (our DFT code). The gap with vibrations is from one snapshot, so its difference from the gap at rest is noisy. A gap is at Γ. It passes over one filled level for every 20 anions, and up to as many empty ones that are spread over fewer than ten atoms. Our DFT code is version 0.2.0, and VASP is version 6.6.1, in our patched build r10. PET-MAD gives forces in two ways, as the gradient of its energy and by a quicker direct prediction, which needn't agree with it. This cell was quenched with the gradient, and the glasses in the method's own check against measurements with the direct forces. The optical permittivity is from r²SCAN in VASP.", "check_against_measurements": {"summary": "Barriers for holes were compared with 18 photoemission values from three groups, mostly of simple oxides on GaN. A change of insulator within one group's values was 0.63 eV off, against 1.03 eV for predicting no change, but among the metal oxides alone it was hardly better than predicting no change. Barriers for electrons failed the same check (1.6 eV off, no better than no change), and oxynitrides, the interface's own dipole and the other properties are unchecked.", "properties": {"barrier for holes": {"bar": "missed, with an error in a change of 0.63 eV, where 0.5 was allowed and predicting no change gives 1.03", "least_change_taken_as_resolved": "0.65 eV"}}, "failed": {"barrier for electrons": "an error in a change of 1.63 eV, against a bar of 0.50 and 1.60 for predicting no change"}}, "known_limit": "Against 12 measured cases on GaN and SiC, ten of this method's conduction edges were within about 0.8 eV, as often high as low. MgO's was about 3 eV too low, and that of an oxide of Al and Ti 1.5 eV too high. So a change in the barrier for electrons between insulators was no better than predicting none.", "caveats": ["By our own rule, a cell is partly crystallised if its cations' strongest Bragg peak is over half a perfect crystal's. Glassy ones have 0.15 to 0.4 of it, and some lie between.", "The hybrid's gaps of these glasses can miss those of real films by about 2 eV either way. Silica's is 9.9 eV against a measured 8.9 (Afanas'ev and Stesmans, 2000), and MgO's barriers on GaN are 2.3 eV for holes and 0.1 for electrons, against a measured 1.2 and 2.8 (Supardan and colleagues, 2019)."], "quench_ps": 14.1, "partly_crystallised": false, "density_g_cm3": 2.522, "optical_permittivity_zz": 2.4, "gap_ev": {"r2scan": 4.199, "hse06": 5.312, "dielectric_dependent_pbe0": 7.732, "dielectric_dependent_pbe0_with_vibrations": 7.494}, "cations": {"Al": {"anions_around": 4.222, "median_bond_angstrom": 1.793}, "Si": {"anions_around": 4.0, "median_bond_angstrom": 1.63}}, "largest_force_left_ev_angstrom": 0.024, "structure_from_learned_potential": {"lattice_angstrom": [[11.652, 0.0, 0.0], [0.0, 11.652, 0.0], [0.0, 0.0, 11.652]], "sites_fractional": [["O", 0.2136, 0.9147, 0.8487], ["O", 0.846, 0.3936, 0.4569], ["O", 0.3089, 0.3666, 0.554], ["O", 0.2361, 0.1343, 0.5121], ["Al", 0.1856, 0.8845, 0.3194], ["Al", 0.7785, 0.0575, 0.5062], ["Al", 0.2697, 0.7887, 0.7975], ["Al", 0.5433, 0.6224, 0.4925], ["O", 0.2152, 0.2859, 0.3288], ["O", 0.928, 0.43, 0.8482], ["O", 0.7696, 0.7579, 0.2447], ["Al", 0.7646, 0.8136, 0.1106], ["Si", 0.351, 0.4904, 0.6099], ["O", 0.4234, 0.7743, 0.8213], ["Al", 0.8336, 0.3605, 0.1782], ["Al", 0.5306, 0.1923, 0.4377], ["Al", 0.3978, 0.6816, 0.9407], ["O", 0.1284, 0.4767, 0.3575], ["O", 0.0429, 0.8705, 0.2676], ["Al", 0.7661, 0.7746, 0.3867], ["O", 0.6303, 0.75, 0.4548], ["Al", 0.5217, 0.8921, 0.8239], ["O", 0.0734, 0.0302, 0.4084], ["Al", 0.5227, 0.8515, 0.4888], ["O", 0.4156, 0.1573, 0.3475], ["O", 0.8364, 0.6458, 0.4472], ["Al", 0.5144, 0.5041, 0.7917], ["Si", 0.3651, 0.8001, 0.1534], ["O", 0.4309, 0.6891, 0.0922], ["O", 0.4638, 0.5435, 0.9389], ["O", 0.3079, 0.4994, 0.1113], ["O", 0.4799, 0.0904, 0.1462], ["O", 0.7469, 0.7026, 0.0022], ["Al", 0.8963, 0.2613, 0.4889], ["O", 0.2255, 0.7734, 0.6577], ["O", 0.4047, 0.4726, 0.3714], ["O", 0.2546, 0.6668, 0.8915], ["O", 0.779, 0.7415, 0.6398], ["O", 0.9158, 0.8218, 0.0581], ["Al", 0.0014, 0.9224, 0.1292], ["Al", 0.4242, 0.0155, 0.2795], ["Al", 0.0195, 0.4393, 0.0042], ["O", 0.7906, 0.9958, 0.6558], ["Si", 0.2267, 0.9546, 0.9801], ["O", 0.467, 0.8869, 0.1911], ["O", 0.4641, 0.9515, 0.4068], ["O", 0.506, 0.9436, 0.9577], ["O", 0.4537, 0.0108, 0.7475], ["Al", 0.9035, 0.6825, 0.9957], ["O", 0.1131, 0.9766, 0.0502], ["Al", 0.8377, 0.3115, 0.9052], ["Al", 0.7934, 0.1358, 0.7244], ["Si", 0.5336, 0.437, 0.3279], ["O", 0.9565, 0.2863, 0.2631], ["O", 0.5402, 0.4641, 0.1918], ["O", 0.3171, 0.2822, 0.0682], ["O", 0.4863, 0.53, 0.6063], ["O", 0.631, 0.0909, 0.4954], ["Al", 0.2663, 0.1497, 0.36], ["Al", 0.2083, 0.5337, 0.8357], ["O", 0.8978, 0.3531, 0.0393], ["Al", 0.2814, 0.7196, 0.5231], ["O", 0.8096, 0.1919, 0.5886], ["Al", 0.8629, 0.1619, 0.2452], ["O", 0.5815, 0.9107, 0.6171], ["O", 0.8782, 0.6554, 0.842], ["O", 0.6221, 0.53, 0.3987], ["O", 0.9196, 0.0296, 0.2027], ["Al", 0.5496, 0.0705, 0.635], ["O", 0.7537, 0.2356, 0.1846], ["O", 0.636, 0.1536, 0.7468], ["O", 0.3007, 0.8503, 0.0396], ["Al", 0.7169, 0.8682, 0.6753], ["Al", 0.7887, 0.5058, 0.3828], ["O", 0.087, 0.9925, 0.6227], ["O", 0.1121, 0.3798, 0.1254], ["Al", 0.0878, 0.3596, 0.2763], ["O", 0.8987, 0.5529, 0.6461], ["O", 0.3062, 0.0724, 0.9672], ["O", 0.461, 0.1819, 0.5761], ["O", 0.1734, 0.4266, 0.938], ["O", 0.2881, 0.1938, 0.7469], ["Al", 0.107, 0.8489, 0.5874], ["Al", 0.3199, 0.2219, 0.6085], ["Si", 0.0982, 0.0952, 0.5306], ["Al", 0.3695, 0.1062, 0.8291], ["Al", 0.2607, 0.43, 0.4042], ["Al", 0.5578, 0.9688, 0.09], ["O", 0.0319, 0.2149, 0.5382], ["O", 0.5778, 0.3171, 0.3764], ["O", 0.8708, 0.1869, 0.8349], ["Si", 0.9485, 0.5475, 0.7754], ["Al", 0.7206, 0.691, 0.8502], ["O", 0.4822, 0.1898, 0.911], ["O", 0.8068, 0.4902, 0.2381], ["Al", 0.4047, 0.1679, 0.0441], ["O", 0.1911, 0.823, 0.4586], ["O", 0.6656, 0.8337, 0.8131], ["O", 0.5214, 0.3578, 0.7682], ["O", 0.6977, 0.9423, 0.1071], ["O", 0.277, 0.7801, 0.2542], ["Al", 0.4516, 0.5301, 0.0958], ["Si", 0.2379, 0.393, 0.0637], ["O", 0.9934, 0.7559, 0.5786], ["O", 0.6875, 0.3113, 0.9095], ["O", 0.4301, 0.7307, 0.5087], ["Si", 0.8838, 0.6739, 0.5791], ["O", 0.3309, 0.5009, 0.7477], ["O", 0.0008, 0.5817, 0.0297], ["Al", 0.9471, 0.9733, 0.3454], ["Si", 0.5856, 0.2573, 0.836], ["O", 0.8274, 0.9139, 0.4292], ["O", 0.0836, 0.5685, 0.7678], ["O", 0.6317, 0.5921, 0.7911], ["O", 0.269, 0.5697, 0.5294], ["O", 0.2655, 0.015, 0.284], ["O", 0.8615, 0.1254, 0.3942]]}, "structure_after_r2scan": {"lattice_angstrom": [[11.609, -0.047, -0.001], [-0.047, 11.267, 0.008], [-0.001, 0.008, 11.961]], "sites_fractional": [["O", 0.2036, 0.9093, 0.8552], ["O", 0.8359, 0.3953, 0.4571], ["O", 0.3121, 0.3668, 0.5516], ["O", 0.2368, 0.1312, 0.5186], ["Al", 0.188, 0.862, 0.3139], ["Al", 0.7902, 0.057, 0.5174], ["Al", 0.2665, 0.7878, 0.7945], ["Al", 0.5391, 0.6282, 0.4724], ["O", 0.2026, 0.2794, 0.3289], ["O", 0.9297, 0.4267, 0.8523], ["O", 0.7857, 0.7641, 0.2476], ["Al", 0.7705, 0.8161, 0.1158], ["Si", 0.3559, 0.4959, 0.6039], ["O", 0.4185, 0.773, 0.8275], ["Al", 0.8297, 0.3659, 0.1754], ["Al", 0.5254, 0.1625, 0.4326], ["Al", 0.3864, 0.6819, 0.9478], ["O", 0.134, 0.4837, 0.3523], ["O", 0.0444, 0.8735, 0.2721], ["Al", 0.777, 0.7777, 0.3859], ["O", 0.634, 0.7561, 0.4396], ["Al", 0.5219, 0.8897, 0.8361], ["O", 0.0839, 0.0614, 0.398], ["Al", 0.5338, 0.8676, 0.4715], ["O", 0.3941, 0.1603, 0.3491], ["O", 0.8368, 0.6423, 0.448], ["Al", 0.5032, 0.5009, 0.806], ["Si", 0.365, 0.7924, 0.1531], ["O", 0.4378, 0.6854, 0.092], ["O", 0.4481, 0.5341, 0.9442], ["O", 0.3001, 0.5058, 0.1134], ["O", 0.4787, 0.0956, 0.1449], ["O", 0.7513, 0.7065, 0.004], ["Al", 0.8989, 0.2696, 0.4978], ["O", 0.2297, 0.7887, 0.6539], ["O", 0.4018, 0.4669, 0.367], ["O", 0.2482, 0.6628, 0.8863], ["O", 0.7685, 0.7306, 0.6333], ["O", 0.9198, 0.8299, 0.0603], ["Al", 0.0037, 0.9299, 0.1367], ["Al", 0.4205, 0.0254, 0.273], ["Al", 0.018, 0.4403, 0.0021], ["O", 0.789, 0.9872, 0.6619], ["Si", 0.2263, 0.9505, 0.9818], ["O", 0.4616, 0.8862, 0.1953], ["O", 0.5111, 0.9874, 0.3865], ["O", 0.5112, 0.9332, 0.9691], ["O", 0.4627, 0.0097, 0.7565], ["Al", 0.9075, 0.6907, 0.9905], ["O", 0.1202, 0.9795, 0.0599], ["Al", 0.8371, 0.308, 0.9107], ["Al", 0.8005, 0.1287, 0.732], ["Si", 0.5285, 0.4219, 0.3248], ["O", 0.9514, 0.2972, 0.2594], ["O", 0.5326, 0.4474, 0.1904], ["O", 0.3173, 0.2847, 0.0633], ["O", 0.4869, 0.5432, 0.5878], ["O", 0.646, 0.0991, 0.5122], ["Al", 0.2439, 0.1347, 0.3631], ["Al", 0.2094, 0.5256, 0.8283], ["O", 0.8934, 0.3562, 0.0405], ["Al", 0.2851, 0.7295, 0.5231], ["O", 0.8328, 0.1881, 0.603], ["Al", 0.8578, 0.1696, 0.2561], ["O", 0.5769, 0.908, 0.6087], ["O", 0.8774, 0.6575, 0.841], ["O", 0.6172, 0.5253, 0.3878], ["O", 0.9226, 0.0379, 0.2113], ["Al", 0.5586, 0.071, 0.6406], ["O", 0.7483, 0.2377, 0.1899], ["O", 0.6428, 0.1547, 0.7499], ["O", 0.3004, 0.8399, 0.0387], ["Al", 0.7069, 0.8589, 0.6727], ["Al", 0.7806, 0.5056, 0.3774], ["O", 0.0651, 0.9957, 0.6049], ["O", 0.1087, 0.3796, 0.122], ["Al", 0.086, 0.3658, 0.2721], ["O", 0.8929, 0.5424, 0.6511], ["O", 0.3107, 0.0686, 0.9637], ["O", 0.4593, 0.1643, 0.5719], ["O", 0.1726, 0.424, 0.9366], ["O", 0.2935, 0.1956, 0.7443], ["Al", 0.1009, 0.8476, 0.5836], ["Al", 0.3253, 0.2193, 0.6075], ["Si", 0.0965, 0.1093, 0.5287], ["Al", 0.3726, 0.1085, 0.8287], ["Al", 0.2595, 0.4201, 0.4004], ["Al", 0.5586, 0.9678, 0.0973], ["O", 0.0409, 0.2374, 0.5387], ["O", 0.5715, 0.2986, 0.374], ["O", 0.8696, 0.1766, 0.8474], ["Si", 0.9479, 0.5452, 0.7755], ["Al", 0.7177, 0.6888, 0.8582], ["O", 0.4849, 0.1911, 0.9111], ["O", 0.8027, 0.4975, 0.2369], ["Al", 0.407, 0.1698, 0.0399], ["O", 0.1845, 0.8225, 0.4566], ["O", 0.6625, 0.8314, 0.8109], ["O", 0.5216, 0.3556, 0.7652], ["O", 0.6991, 0.9461, 0.1164], ["O", 0.276, 0.7586, 0.2481], ["Al", 0.4472, 0.5218, 0.098], ["Si", 0.2339, 0.3956, 0.0616], ["O", 0.9902, 0.7471, 0.5858], ["O", 0.6873, 0.3165, 0.9109], ["O", 0.4284, 0.7496, 0.4802], ["Si", 0.8777, 0.6645, 0.58], ["O", 0.3395, 0.5025, 0.7421], ["O", 0.0054, 0.5884, 0.0238], ["Al", 0.9566, 0.9841, 0.3493], ["Si", 0.5892, 0.2582, 0.836], ["O", 0.8423, 0.9162, 0.4351], ["O", 0.084, 0.5632, 0.7626], ["O", 0.6234, 0.5881, 0.8073], ["O", 0.2674, 0.578, 0.5352], ["O", 0.2672, 0.9961, 0.2872], ["O", 0.8662, 0.1335, 0.4027]]}, "run_times": ["r²SCAN and HSE06 on the channel's crystal in our DFT code (4 atoms): 11 s on 16 vCPUs (Intel Xeon).", "melt and quench of the insulator on the channel with PET-MAD, 10 runs (307 atoms): 1,272 to 2,550 s each on 16 vCPUs (AMD EPYC).", "r²SCAN relaxation of the stack in our DFT code, 10 runs (397 atoms): 247 to 591 s each on 16 vCPUs (AMD EPYC, Intel Xeon).", "melt, quench and vibrations of the glass with PET-MAD, on its energy's gradient, 6 runs (117 atoms): 5,749 to 5,872 s each on 4 vCPUs (AMD EPYC).", "r²SCAN relaxation of the glass in our DFT code, 6 runs (117 atoms): 71 to 146 s each on 16 vCPUs (AMD EPYC).", "levels of the glass in our DFT code, once with HSE06 and twice with dielectric-dependent PBE0, 6 runs (117 atoms): 137 to 496 s each on 16 vCPUs (AMD EPYC, Intel Xeon)."]}